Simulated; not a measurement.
{"material": "Hf₅Ge₃ on AlN(000-1)", "family": "contacts to nitride semiconductors", "design": {"semiconductor": "AlN", "face": "(000-1)", "contact": "Hf5Ge3"}, "name": "Hf₅Ge₃ on AlN(000-1)", "semiconductor": "AlN", "semiconductor_face": "(000-1)", "contact": "Hf5Ge3", "contact_structure": "Mn₅Si₃ type", "contact_space_group": "P6_3/mcm", "spin": "none, so any magnetic order is left out", "terminating_element": null, "segregated_element": null, "method": "Periodic cells of alternating semiconductor and contact, each with two interfaces and its own orientation of the contact, which takes the strain. The learned potential PET-MAD chose each cell's endings and arrangement. Our DFT code then relaxed all but the semiconductor's middle in r²SCAN (PAW, 480 eV). A barrier joins r²SCAN's Fermi level to the bulk's HSE06 band edges through the electrostatic potential in that middle, with spin–orbit coupling in the valence edge. It is the named face's, and the interface energy is the mean of that face's and the opposite one's. The interface energy is against the bulk semiconductor and the strained contact, whose strain energy is the learned potential's, at the chemical potentials given, which are in the middle of any range that is left free, and against the pure element for any added atoms. That with no reservoir has each cell at the potentials that favour it least, of those that the two crystals allow. A relaxation has settled once its forces are under 0.12 eV/Å and the next step promises under 0.03 eV, or once they are under 0.35 eV/Å and two steps have gained under 0.03 eV.", "check_against_measurements": {"summary": "This method failed its comparison with measurements on such contacts. Against published electron barriers of 13 contacts on GaN and AlN, it was 1.16 eV off (root mean square), though studies of n-type and p-type layers differ by more than that among themselves. Within one study, the difference between two contacts was 1.00 eV off, which is worse than the 0.42 eV of predicting none. AlGaN₂, BN, most compounds and interface energies are unchecked. That comparison came before the search was made to favour stoichiometric faces, and a rerun of most of its cases was still worse than predicting none. The calculated gaps of GaN and AlN are 3.15 and 5.61 eV, against a measured 3.43 (Liu et al., MRS Proceedings) and 6.02 (Physical Review B 82, 075208, 2010). So these values are this method's, and aren't known to be a real contact's.", "properties": {}}, "notes": ["with one cell, the barrier is that of the arrangement found, and another search could give a different one", "on this polar face the barrier is rough, as the potential's slope in the semiconductor's middle is followed in a straight line to the face", "every interface is clean and at 0 K; the search lets the outer 3 to 4 Å of each crystal mix, which for a reactive metal can take up most or all of the contact, as that may be only 11 Å thick", "the search is short and can miss the lowest arrangement, and the barriers have no image lowering or band bending", "the k-mesh is shifted to leave out the zone's centre, so states at a band's very edge aren't sampled; a negative barrier means that the Fermi level lies in the band, and its size is rough", "VASP supplied the band edges' small steps from the k-mesh to the true extrema, and the spin–orbit shift", "in choosing the cells, any more or less N than a stoichiometric face has was priced at whichever end of the semiconductor's range of chemical potentials favours it least", "the search could add or remove outer atoms, so the element that meets the contact needn't be the one that usually ends this face"], "electron_barrier_eV": 2.66, "hole_barrier_eV": 2.95, "hse06_band_gap_eV": 5.61, "interface_energy_J_per_m2": 2.17, "interface_energy_with_no_reservoir_J_per_m2": 2.33, "values_are": "means over the cells", "cells_without_a_result": 0, "barrier_standard_error_eV": 0.27, "barrier_standard_error_is": "from the 0.27 eV by which such a contact's cells usually scatter", "chemical_potentials_against_the_elements_eV": {"Al": -1.63, "N": -1.63, "Hf": -0.59, "Ge": -0.98}, "cells": [{"contact_face": "(0001)", "contact_strains_percent": [3.3, 3.3], "area_angstrom2": 58.5, "formula": "Al63Ge18Hf28N63", "electron_barrier_eV": 2.66, "hole_barrier_eV": 2.95, "interface_energy_J_per_m2": 2.17, "rough_electron_barrier_at_the_opposite_face_eV": 1.86, "k_mesh": [4, 4, 1], "largest_force_eV_per_angstrom": 0.114, "relaxation_settled": true, "thickest_mixed_layer_angstrom": 0.0, "contact_atoms": 46, "contact_atoms_over_3.6_angstrom_from_the_semiconductors": 33, "structure_from_the_learned_potential": {"lattice_angstrom": [[6.212, 5.38, 0.0], [-7.765, 2.69, 0.0], [3.094, 1.791, 38.353]], "species": ["Hf", "Hf", "Hf", "Ge", "Ge", "Ge", "Hf", "Hf", "Hf", "Hf", "Hf", "Ge", "Ge", "Ge", "Al", "Al", "Al", "Al", "Al", "Al", "Al", "N", "N", "N", "N", "N", "N", "N", "Al", "Al", "Al", "Al", "Al", "Al", "Al", "N", "N", "N", "N", "N", "N", "N", "Al", "Al", "Al", "Al", "Al", "Al", "Al", "N", "N", "N", "N", "N", "N", "N", "Al", "Al", "Al", "Al", "Al", "Al", "Al", "N", "N", "N", "N", "N", "N", "N", "Al", "Al", "Al", "Al", "Al", "Al", "Al", "N", "N", "N", "N", "N", "N", "N", "Al", "Al", "Al", "Al", "Al", "Al", "Al", "N", "N", "N", "N", "N", "N", "N", "Al", "Al", "Al", "Al", "Al", "Al", "Al", "N", "N", "N", "N", "N", "N", "N", "Al", "Al", "Al", "Al", "Al", "Al", "Al", "N", "N", "N", "N", "N", "N", "N", "Al", "Al", "Al", "Al", "Al", "Al", "Al", "N", "N", "N", "N", "N", "N", "N", "Ge", "Ge", "Ge", "Hf", "Hf", "Hf", "Hf", "Hf", "Ge", "Ge", "Ge", "Hf", "Hf", "Hf", "Hf", "Hf", "Ge", "Ge", "Hf", "Ge", "Hf", "Hf", "Hf", "Hf", "Ge", "Ge", "Ge", "Hf", "Hf", "Hf", "Hf", "Hf"], "cartesian_positions_angstrom": [[-4.683, 3.985, -15.224], [4.261, 4.759, -15.222], [-1.092, 4.697, -15.219], [-0.693, 7.464, -15.22], [1.662, 3.721, -15.22], [-2.482, 2.253, -15.22], [1.568, 6.276, -13.69], [0.009, 1.792, -13.624], [2.897, 3.374, -12.712], [-1.611, 6.568, -12.71], [-2.802, 3.502, -12.713], [-5.545, 3.294, -12.583], [4.093, 5.848, -12.577], [-0.057, 4.297, -12.572], [-3.102, 5.378, -10.398], [1.498, 2.644, -10.21], [-0.011, 0.068, -10.21], [-4.692, 2.688, -10.232], [3.124, 5.41, -10.228], [-1.482, 2.664, -10.198], [0.022, 5.35, -10.227], [-3.081, 3.572, -9.773], [3.085, 3.572, -9.775], [-1.552, 6.3, -9.769], [1.556, 6.277, -9.673], [-6.222, 3.582, -9.579], [-1.549, 0.907, -9.575], [0.012, 3.578, -9.574], [3.101, 3.577, -7.773], [-3.095, 3.587, -7.772], [-1.558, 6.286, -7.772], [1.554, 6.277, -7.734], [-6.213, 3.583, -7.685], [-1.554, 0.898, -7.681], [0.004, 3.587, -7.68], [-3.106, 5.379, -7.233], [-4.637, 2.692, -7.188], [-0.011, 5.398, -7.188], [3.097, 5.359, -7.188], [1.568, 2.693, -7.16], [-1.563, 2.699, -7.161], [-1.555, 8.055, -7.16], [-4.648, 2.69, -5.261], [-3.105, 5.38, -5.279], [-1.558, 2.696, -5.247], [-0.004, 5.388, -5.26], [-0.001, -0.008, -5.246], [1.562, 2.691, -5.246], [3.102, 5.371, -5.26], [-6.209, 3.581, -4.697], [3.115, 3.583, -4.692], [-3.108, 3.595, -4.692], [-1.559, 6.269, -4.692], [-1.558, 0.896, -4.698], [0.003, 3.59, -4.698], [1.553, 6.276, -4.697], [-6.212, 3.586, -2.781], [3.106, 3.586, -2.781], [-3.106, 3.586, -2.781], [-1.553, 6.276, -2.781], [-1.553, 0.897, -2.781], [0.0, 3.586, -2.781], [1.553, 6.276, -2.781], [-4.659, 2.69, -2.193], [-3.106, 5.38, -2.193], [-1.553, 2.69, -2.193], [0.0, 5.38, -2.193], [0.0, 0.0, -2.193], [1.553, 2.69, -2.193], [3.106, 5.38, -2.193], [-4.659, 2.69, -0.294], [-3.106, 5.38, -0.294], [-1.553, 2.69, -0.294], [0.0, 5.38, -0.294], [0.0, 0.0, -0.294], [1.553, 2.69, -0.294], [3.106, 5.38, -0.294], [-6.212, 3.586, 0.294], [3.106, 3.586, 0.294], [-3.106, 3.586, 0.294], [-1.553, 6.276, 0.294], [-1.553, 0.897, 0.294], [0.0, 3.586, 0.294], [1.553, 6.276, 0.294], [-6.212, 3.586, 2.193], [3.106, 3.586, 2.193], [-3.106, 3.586, 2.193], [-1.553, 6.276, 2.193], [-1.553, 0.897, 2.193], [0.0, 3.586, 2.193], [1.553, 6.276, 2.193], [-4.659, 2.69, 2.781], [-3.106, 5.38, 2.781], [-1.553, 2.69, 2.781], [0.0, 5.38, 2.781], [0.0, 0.0, 2.781], [1.553, 2.69, 2.781], [3.106, 5.38, 2.781], [-4.656, 2.692, 4.674], [-3.106, 5.378, 4.674], [-1.552, 2.69, 4.676], [0.002, 5.377, 4.674], [-0.001, 0.001, 4.675], [1.553, 2.692, 4.674], [3.109, 5.38, 4.674], [-6.212, 3.587, 5.272], [3.106, 3.586, 5.276], [-3.103, 3.585, 5.287], [-1.553, 6.274, 5.273], [-1.553, 0.899, 5.287], [-0.002, 3.584, 5.287], [1.555, 6.276, 5.273], [-6.215, 3.591, 7.155], [-1.555, 6.271, 7.155], [1.559, 6.277, 7.155], [3.106, 3.587, 7.162], [-3.1, 3.587, 7.18], [-1.556, 0.902, 7.18], [-0.002, 3.582, 7.18], [-1.549, 8.06, 7.766], [-4.668, 2.691, 7.767], [0.007, 5.387, 7.767], [1.557, 2.688, 7.779], [-3.106, 5.383, 7.779], [3.103, 5.377, 7.779], [-1.553, 2.69, 7.823], [-1.552, 8.037, 9.63], [0.031, 5.395, 9.632], [-4.686, 2.706, 9.631], [1.59, 2.715, 9.665], [-3.145, 5.398, 9.665], [3.112, 5.336, 9.666], [-1.551, 2.69, 9.729], [-1.533, 0.851, 10.242], [0.031, 3.625, 10.244], [-3.154, 3.592, 10.244], [-1.537, 6.241, 10.284], [-6.249, 3.589, 10.285], [1.576, 6.307, 10.287], [3.106, 3.586, 10.321], [-3.538, 3.857, 12.218], [0.455, 3.822, 12.221], [4.641, 5.76, 12.222], [-6.489, 3.71, 12.37], [-1.523, 5.979, 12.37], [1.796, 6.449, 12.375], [3.111, 3.582, 12.935], [-1.552, 2.688, 13.625], [-2.455, 5.098, 14.941], [0.989, 2.26, 14.944], [3.023, 6.081, 14.947], [-4.623, 3.123, 15.002], [0.358, 5.134, 15.004], [5.823, 5.189, 15.008], [3.106, 3.586, 16.205], [-1.553, 2.687, 16.339], [4.765, 5.506, 17.672], [0.613, 4.057, 17.674], [-1.591, 5.795, 17.655], [-3.824, 3.876, 17.674], [1.984, 6.482, 17.659], [1.156, 1.164, 17.66], [3.105, 3.585, 19.035], [-1.553, 2.686, 19.049], [-2.398, 5.097, 20.398], [0.959, 2.214, 20.4], [2.996, 6.131, 20.402], [5.789, 5.163, 20.414], [0.395, 5.119, 20.415], [-4.63, 3.163, 20.414], [3.106, 3.581, 21.82], [-1.551, 2.688, 21.804]]}, "structure_relaxed_in_r2scan": {"lattice_angstrom": [[6.212, 5.38, 0.0], [-7.765, 2.69, 0.0], [3.123, 1.782, 38.318]], "species": ["Hf", "Hf", "Hf", "Ge", "Ge", "Ge", "Hf", "Hf", "Hf", "Hf", "Hf", "Ge", "Ge", "Ge", "Al", "Al", "Al", "Al", "Al", "Al", "Al", "N", "N", "N", "N", "N", "N", "N", "Al", "Al", "Al", "Al", "Al", "Al", "Al", "N", "N", "N", "N", "N", "N", "N", "Al", "Al", "Al", "Al", "Al", "Al", "Al", "N", "N", "N", "N", "N", "N", "N", "Al", "Al", "Al", "Al", "Al", "Al", "Al", "N", "N", "N", "N", "N", "N", "N", "Al", "Al", "Al", "Al", "Al", "Al", "Al", "N", "N", "N", "N", "N", "N", "N", "Al", "Al", "Al", "Al", "Al", "Al", "Al", "N", "N", "N", "N", "N", "N", "N", "Al", "Al", "Al", "Al", "Al", "Al", "Al", "N", "N", "N", "N", "N", "N", "N", "Al", "Al", "Al", "Al", "Al", "Al", "Al", "N", "N", "N", "N", "N", "N", "N", "Al", "Al", "Al", "Al", "Al", "Al", "Al", "N", "N", "N", "N", "N", "N", "N", "Ge", "Ge", "Ge", "Hf", "Hf", "Hf", "Hf", "Hf", "Ge", "Ge", "Ge", "Hf", "Hf", "Hf", "Hf", "Hf", "Ge", "Ge", "Hf", "Ge", "Hf", "Hf", "Hf", "Hf", "Ge", "Ge", "Ge", "Hf", "Hf", "Hf", "Hf", "Hf"], "cartesian_positions_angstrom": [[-4.715, 4.005, -15.211], [4.235, 4.766, -15.201], [-1.14, 4.721, -15.21], [-0.706, 7.492, -15.24], [1.62, 3.75, -15.244], [-2.519, 2.242, -15.242], [1.53, 6.288, -13.648], [-0.015, 1.811, -13.625], [2.872, 3.372, -12.717], [-1.64, 6.596, -12.719], [-2.814, 3.504, -12.712], [-5.548, 3.317, -12.598], [4.054, 5.849, -12.604], [-0.109, 4.321, -12.599], [-3.106, 5.381, -10.395], [1.514, 2.63, -10.262], [-0.021, 0.06, -10.258], [-4.706, 2.697, -10.256], [3.141, 5.418, -10.253], [-1.478, 2.68, -10.261], [0.016, 5.335, -10.252], [-3.091, 3.568, -9.751], [3.086, 3.585, -9.746], [-1.546, 6.291, -9.739], [1.555, 6.276, -9.685], [-6.233, 3.574, -9.579], [-1.544, 0.923, -9.582], [0.026, 3.569, -9.582], [3.098, 3.579, -7.797], [-3.094, 3.581, -7.799], [-1.554, 6.286, -7.794], [1.554, 6.276, -7.771], [-6.216, 3.583, -7.711], [-1.549, 0.903, -7.713], [0.008, 3.581, -7.713], [-3.106, 5.378, -7.22], [-4.641, 2.688, -7.182], [-0.006, 5.393, -7.181], [3.099, 5.366, -7.182], [1.568, 2.69, -7.149], [-1.559, 2.7, -7.151], [-1.557, 8.056, -7.148], [-4.65, 2.688, -5.273], [-3.106, 5.379, -5.291], [-1.557, 2.696, -5.257], [-0.002, 5.386, -5.273], [-0.002, -0.008, -5.256], [1.562, 2.691, -5.256], [3.102, 5.373, -5.274], [-6.208, 3.582, -4.684], [3.114, 3.585, -4.683], [-3.108, 3.593, -4.683], [-1.557, 6.27, -4.683], [-1.557, 0.897, -4.685], [0.003, 3.59, -4.685], [1.554, 6.276, -4.686], [-6.212, 3.586, -2.781], [3.106, 3.586, -2.781], [-3.106, 3.586, -2.781], [-1.553, 6.276, -2.781], [-1.553, 0.897, -2.781], [0.0, 3.586, -2.781], [1.553, 6.276, -2.781], [-4.659, 2.69, -2.193], [-3.106, 5.38, -2.193], [-1.553, 2.69, -2.193], [0.0, 5.38, -2.193], [0.0, 0.0, -2.193], [1.553, 2.69, -2.193], [3.106, 5.38, -2.193], [-4.659, 2.69, -0.294], [-3.106, 5.38, -0.294], [-1.553, 2.69, -0.294], [0.0, 5.38, -0.294], [0.0, 0.0, -0.294], [1.553, 2.69, -0.294], [3.106, 5.38, -0.294], [-6.212, 3.586, 0.294], [3.106, 3.586, 0.294], [-3.106, 3.586, 0.294], [-1.553, 6.276, 0.294], [-1.553, 0.897, 0.294], [0.0, 3.586, 0.294], [1.553, 6.276, 0.294], [-6.212, 3.586, 2.193], [3.106, 3.586, 2.193], [-3.106, 3.586, 2.193], [-1.553, 6.276, 2.193], [-1.553, 0.897, 2.193], [0.0, 3.586, 2.193], [1.553, 6.276, 2.193], [-4.659, 2.69, 2.781], [-3.106, 5.38, 2.781], [-1.553, 2.69, 2.781], [0.0, 5.38, 2.781], [0.0, 0.0, 2.781], [1.553, 2.69, 2.781], [3.106, 5.38, 2.781], [-4.657, 2.691, 4.684], [-3.107, 5.376, 4.685], [-1.553, 2.689, 4.686], [0.0, 5.377, 4.684], [-0.002, 0.001, 4.684], [1.551, 2.692, 4.685], [3.109, 5.38, 4.685], [-6.213, 3.587, 5.26], [3.106, 3.586, 5.266], [-3.103, 3.584, 5.277], [-1.553, 6.275, 5.26], [-1.552, 0.9, 5.276], [-0.003, 3.585, 5.276], [1.554, 6.276, 5.259], [-6.216, 3.59, 7.158], [-1.554, 6.27, 7.158], [1.559, 6.277, 7.157], [3.106, 3.586, 7.173], [-3.101, 3.585, 7.188], [-1.555, 0.9, 7.188], [-0.003, 3.582, 7.187], [-1.547, 8.058, 7.742], [-4.671, 2.69, 7.741], [0.006, 5.389, 7.742], [1.554, 2.685, 7.754], [-3.103, 5.382, 7.753], [3.102, 5.38, 7.752], [-1.552, 2.689, 7.799], [-1.552, 8.036, 9.633], [0.03, 5.396, 9.631], [-4.688, 2.706, 9.632], [1.585, 2.716, 9.67], [-3.147, 5.395, 9.668], [3.113, 5.336, 9.667], [-1.554, 2.688, 9.739], [-1.528, 0.852, 10.198], [0.023, 3.63, 10.2], [-3.156, 3.586, 10.196], [-1.541, 6.24, 10.246], [-6.247, 3.593, 10.247], [1.579, 6.303, 10.244], [3.105, 3.586, 10.254], [-3.492, 3.876, 12.2], [0.446, 3.78, 12.197], [4.613, 5.788, 12.202], [-6.442, 3.678, 12.344], [-1.517, 6.0, 12.339], [1.776, 6.447, 12.34], [3.094, 3.586, 12.883], [-1.547, 2.687, 13.602], [-2.452, 5.101, 14.91], [0.993, 2.266, 14.908], [3.027, 6.078, 14.902], [-4.616, 3.113, 14.987], [0.354, 5.153, 14.969], [5.82, 5.192, 14.99], [3.109, 3.596, 16.177], [-1.56, 2.693, 16.316], [4.757, 5.51, 17.662], [0.619, 4.042, 17.654], [-1.599, 5.79, 17.627], [-3.827, 3.891, 17.66], [1.997, 6.485, 17.617], [1.154, 1.161, 17.625], [3.109, 3.591, 19.007], [-1.562, 2.694, 19.017], [-2.418, 5.1, 20.37], [0.955, 2.249, 20.372], [2.997, 6.118, 20.373], [5.789, 5.176, 20.367], [0.378, 5.153, 20.366], [-4.637, 3.162, 20.371], [3.11, 3.59, 21.792], [-1.565, 2.689, 21.766]]}}], "notes_on_the_results": {"notes": ["the search could add or remove atoms at the chemical potentials given, as if from a reservoir, and the interface energy includes what that gained; had the two crystals been their only source, with pure elements left over, the same cells would give 2.33 J/m², or less if those elements reacted in turn"]}, "run_times": ["structure search with the learned potential PET-MAD (172 atoms): 657 s on 16 vCPUs (AMD EPYC).", "r²SCAN relaxation in our DFT code (172 atoms): 232 s on 16 vCPUs (Intel Xeon).", "r²SCAN single point in our DFT code (172 atoms): 1,403 s on 16 vCPUs (Intel Xeon)."]}